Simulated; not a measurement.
{"formula": "ScAl3", "space_group": "Pm-3m", "property": "relaxed structure and ground state", "method": {"name": "LAK", "program": "VASP 6.6.1", "in_general": "The crystal is relaxed with density functional theory in VASP, a plane-wave PAW code, using LAK, a meta-GGA functional, with spin. DFT starts from a learned potential's guess (PET-MAD or PET-OMat) where that lies near the starting structure, and from the starting structure too where the guess goes far. A few collinear magnetic orders are tried wherever a moment survives, and the relaxation keeps the starting symmetry unless such an order lowers it. All this is at 0 K, for perfectly ordered crystals, without zero-point energy, spin–orbit coupling, a Hubbard U or long-range dispersion forces. VASP gives the energies, forces and stresses, and our own optimiser moves the atoms and the cell, with the stress corrected for the finite cutoff."}, "structure": {"cell": {"a": 4.097}, "sites": [["Sc", "1a", 0, 0, 0], ["Al", "3c", 0, 0.5, 0.5]], "relaxed_in": "LAK", "starting_structure": "a calculated one from the Materials Project", "before_relaxation": {"space_group": "Pm-3m", "cell": {"a": 4.088}, "sites": [["Sc", "1a", 0, 0, 0], ["Al", "3c", 0, 0.5, 0.5]]}}, "values": {"volume_Å3_per_atom": 17.19, "density_g_per_cm3": 3.04, "formation_energy_eV_per_atom": -0.466, "band_gap_eV": 0.0, "magnetic_order": "none"}, "notes_on_the_results": {"notes": ["Relaxed ScAl₃: space group Pm-3m, 4 atoms in the primitive cell, 17.19 Å³ per atom, 3.04 g/cm³", "Neighbours: Sc has 12 Al at 2.90 Å [cuboctahedron]. Al has 4 Sc at 2.90 Å and 8 Al at 2.90 Å [cuboctahedron].", "Formation energy: −0.466 eV per atom, from hcp Sc (space group P6_3/mmc, ferromagnetic in LAK, unlike the real metal) and fcc Al (space group Fm-3m).", "Magnetism: no moments survive from a start with parallel spins.", "Band gap (LAK): none, so it is a metal. The density of states at the Fermi level, averaged over about 0.1 eV, is 0.30 per eV per atom."]}, "run_times": {"this_calculation": ["VASP, LAK single point (4 atoms, 5×5×5 k-mesh, spin-polarised, light settings): 27 s on 4 vCPUs (Intel Xeon).", "The learned potential PET-OMat, finite-difference Hessian to precondition DFT's relaxation, 2 runs (4 atoms): 11 to 14 s each on 4 vCPUs (AMD EPYC).", "VASP, LAK relaxation, 2 runs (4 atoms, 3 steps): 70 s (250 k-points) and 2.9 min (1,458 k-points) on 4 vCPUs (Intel Xeon).", "VASP, LAK single point with band energies (4 atoms, 686 k-points, bands at 78 k-points): 87 s on 4 vCPUs (Intel Xeon).", "Together these used 25 vCPU-minutes."]}}